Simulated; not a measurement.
{"formula": "YFeGe2O7", "space_group": "C2/m", "property": "magnetic ground state among collinear orders", "method": {"name": "r²SCAN+U (U = 2.5 eV on Fe)", "program": "dft", "known_error": "On oxides and halides with a U in our tests, it told rightly whether a magnet has a net moment or is an antiferromagnet in 158 of 184, missed measured ordered moments by 0.3 μB on average, and gave an order to 10 of 11 that really have none. Its competing phases and elements may have used any of our builds. Put on one zero, their energies agreed within 0.13 meV per atom in nine of ten, but about one magnetic run in fifty ended in another state."}, "notes": ["The moments are spins alone, and a site's is that within a sphere whose radius is about 0.4 of its atom's shortest bond.", "A label such as O4 counts that element's sites, in the structure's order.", "In our tests on oxides, the gap in r²SCAN with a U missed measured ones by 0.5 eV on average, and was about as often too wide as too narrow."], "caution": "Some of these results are doubtful; see the notes after them.", "structure": {"cell": {"a": 10.771, "b": 8.51, "c": 6.712, "beta": 117.62}, "sites": [["Y", "4g", 0, 0.2113, 0], ["Fe", "4h", 0, 0.3034, 0.5], ["Ge", "4i", 0.2208, 0, 0.5158], ["Ge", "4i", 0.3004, 0, 0.0705], ["O", "4i", 0.1302, 0, 0.0296], ["O", "4i", 0.3163, 0, 0.814], ["O", "4i", 0.3674, 0, 0.4641], ["O", "8j", 0.1121, 0.3218, 0.8298], ["O", "8j", 0.1123, 0.1651, 0.4034]], "relaxed_in": "r²SCAN+U (U = 2.5 eV on Fe)", "starting_structure": "a calculated one from the Materials Project"}, "values": {"magnetic_order": "antiferromagnetic", "kind_of_order_is_decided_in_this_method": true, "net_moment_μB_per_formula_unit": 0.0, "site_moments_μB": {"Fe": [4.01, -4.01], "O4": [0.08, -0.08], "O5": [0.09, -0.09]}, "list_of_orders": [{"order": "the ground state's order (spins opposed in all of the Fe–Fe pairs at 3.35 Å, all at 5.16 Å, none at 5.46 Å, all at 6.43 Å and all at 6.71 Å)", "energy_meV_per_magnetic_atom": -18.1}, {"order": "spins opposed in all of the Fe–Fe pairs at 3.35 Å, all at 5.16 Å, none at 5.46 Å, none at 6.43 Å and none at 6.71 Å", "energy_meV_per_magnetic_atom": -17.8}, {"order": "spins opposed in all of the Fe–Fe pairs at 3.35 Å, all at 5.16 Å, all at 5.46 Å, all at 6.43 Å and none at 6.71 Å", "energy_meV_per_magnetic_atom": -10.4}, {"order": "spins opposed in all of the Fe–Fe pairs at 3.35 Å, none at 5.16 Å, half at 5.46 Å, half at 6.43 Å and all at 6.71 Å", "energy_meV_per_magnetic_atom": -10.3}, {"order": "parallel spins", "energy_meV_per_magnetic_atom": 0}]}, "ground_state": {"method": "r²SCAN+U", "program": "dft", "energy_above_hull_meV_per_atom": 24}, "notes_on_the_results": {"notes": ["By their coarse meshes of k-points, the list's energies can be several meV off.", "Spins are opposed in all of the Fe–Fe pairs at 3.35 Å.", "This is the lowest state found from 13 collinear starts. The list's distances and energies, per Fe, are from rougher runs with fewer k-points, on the structure relaxed from parallel spins. With the full k-points, and relaxed only where that promised a gain, this state lies 18.1 meV per Fe below parallel spins. Relaxing this order promised next to no gain, so its structure is the one to which the parallel start relaxed. The list leaves out further states, from −10.3 up."]}}